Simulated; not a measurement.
{"material": "amorphous SiO₂/largely crystalline HfO₂ with an oxide layer of Ce, at 10.9×10¹⁴ cations/cm²", "family": "thinner and thicker dipole layers between amorphous silica and largely crystalline hafnia", "design": {"dopant": "Ce", "codopant": null, "share": 50, "cations": 12}, "added_cations_1e14_per_cm2": {"Ce": 10.88}, "method": "Learned potentials made this structure. NEP89 quenched the two films, and PET-MAD relaxed them, and then, with every mass set to 25 u, melted the middle of the stack at 5000 K, held it at 3200 K for 4.5 ps, cooled it to 1400 K in 9 ps and then to 100 K, and relaxed it. r²SCAN at 500 eV (PAW, Γ point, dipole correction) then relaxed it for up to 12 steps, towards 0.12 eV/Å. Atoms tagged 0 stayed where the potentials put them, and those tagged 2 moved as one body. The undoped stacks' and crystalline oxides' values were calculated beforehand in the DFT code, with the same PAW files. A threshold shift is the vacuum step of a blank, which is the same stack with a layer of HfO₂, less this stack's. The blank's layer has as many cations as this one. What HSE06 adds to the blank is taken from a blank with eight. No cell was tested for whether bonds still join the silica to the hafnia.", "check_against_measurements": "At this dose the method failed its check. With La, Al and Y, mean shifts from the blank were 0.37 V off, where predicting no shift gives 0.29, though the three came out in the measured order. From the stack with no layer, which wasn't the check's zero, they were 0.20 V off. The measured values were interpolated or scaled from other doses, and the other elements and quantities are unchecked at this one. No measured shift was compared for Ce.", "limits": "There is no silicon channel, gate metal or fixed charge, and the layer was put at the interface by hand. The potentials have no explicit long-range electrostatics. PET-MAD's energies favour large dipoles more than r²SCAN's do, so it probably exaggerates differences between layers. The slab's free faces can set its gap. The melt's height is fixed by an assumed volume for each oxide, which the added thickness mostly repeats.", "note": "This is one small glass. Its step scatters from glass to glass by 0.6 to 1.2 V, depending on the layer, so only the mean of many is a prediction. A state's shares are as the DFT code divides it among the atoms, and another division would give other shares.", "zero_of_the_shifts": "The blank only adds HfO₂ to HfO₂, which should shift nothing, yet its vacuum step lies 0.41 ± 0.05 V from that of the stack with no layer, for an unknown cause. So the zero of these shifts is unsure by about that much, and those from the blank were mostly more negative than the measured ones.", "threshold_shift_of_all_cells_V": {"mean": -0.742, "standard_error": 0.063, "cells": 125, "mean_from_the_stack_with_no_layer": -0.341}, "r2SCAN": {"vacuum_step_hafnia_less_silica_eV": -0.274, "slab_gap_eV": 0.536, "highest_filled_state_shares": {"O": 0.95, "Si": 0.0, "Hf": 0.05, "Ce": 0.0}, "lowest_empty_state_shares": {"O": 0.03, "Si": 0.0, "Hf": 0.0, "Ce": 0.96}, "threshold_shift_V": -1.334, "largest_force_left_eV_per_angstrom": 0.45, "dopants": {"Ce": {"effective_coordination_number": 5.05, "oxygen_bond_angstrom": 2.234, "share_of_its_oxygens_on_Si": 0.33, "share_of_its_oxygens_on_Hf": 0.61}}, "Si_O_Si_bridges": 39, "oxygens_on_one_Si": 18, "O_O_bonds": 0}, "structure_from_the_learned_potentials": {"cell_angstrom": [10.5, 10.5, 31.0], "elements": "O Si O O O O Si O O O Si O O O Si O O Si O Si O Si O O O Si O Si Si O Si Si O O O O Si O O O O O Si O O O O O Si Si Si Si O O O O O O O O Si O O Si Si Si O O Si O Si O Hf O O O Hf Hf Hf O O O Hf Hf O O O Hf Hf O O Hf O O O O Hf O O Hf Hf Hf O O O O O O Hf O Hf O O O O O Hf O Hf Hf O Hf O Hf O O O O O O Hf O Hf O O O O O Hf Hf O O O O O O O Ce O Ce Ce Ce O Ce O O Ce O Ce O O O O O O O Ce O Ce Ce O O O O O Ce Ce O O O", "tags": "101011110110010110111010100010111101110000100001001010100100000101101100222222211122122112121111122112221122211121212121212121212211221212111211111111111111111111111111111111111111", "positions_angstrom": [[7.021, 2.652, 14.098], [9.276, 6.598, 8.787], [1.426, 10.396, 10.444], [2.996, 5.014, 5.07], [7.295, 1.099, 11.425], [8.534, 8.635, 12.115], [9.582, 8.26, 13.339], [10.386, 0.754, 12.552], [1.563, 6.036, 6.801], [8.624, 6.726, 10.307], [0.238, 0.87, 10.992], [9.256, 2.443, 7.355], [2.486, 1.594, 8.795], [2.401, 8.372, 15.118], [8.118, 1.306, 7.244], [9.46, 0.621, 10.02], [0.58, 6.422, 17.662], [5.619, 5.34, 8.341], [3.892, 0.625, 11.032], [2.85, 0.368, 9.825], [10.314, 3.979, 13.295], [3.418, 9.474, 7.324], [5.0, 1.281, 13.268], [8.483, 7.932, 8.269], [5.372, 9.437, 12.749], [4.455, 5.193, 5.773], [5.246, 6.572, 5.411], [1.819, 4.564, 6.138], [8.123, 2.884, 15.28], [4.248, 5.209, 7.431], [4.229, 0.055, 12.522], [0.615, 3.829, 10.277], [3.97, 6.22, 11.904], [9.613, 4.294, 10.675], [0.328, 7.123, 8.734], [6.394, 7.192, 11.346], [1.709, 9.404, 14.09], [1.686, 4.917, 10.895], [0.644, 3.569, 8.642], [4.739, 2.2, 7.487], [10.146, 8.079, 6.36], [4.772, 8.794, 6.748], [7.696, 8.025, 10.845], [6.522, 4.073, 7.822], [7.016, 1.912, 6.21], [3.622, 9.763, 8.927], [6.17, 6.789, 7.869], [7.372, 9.387, 10.017], [5.922, 2.996, 6.731], [5.887, 7.631, 6.496], [7.821, 0.494, 10.035], [8.675, 8.676, 6.843], [4.17, 0.201, 16.804], [8.685, 10.321, 6.892], [0.914, 2.383, 10.967], [0.257, 4.085, 6.034], [2.465, 3.141, 6.659], [10.044, 7.879, 20.123], [2.119, 8.528, 7.177], [7.323, 1.287, 8.658], [10.026, 3.853, 7.488], [3.101, 0.407, 6.591], [5.366, 3.873, 5.471], [5.476, 5.85, 11.394], [0.922, 7.451, 7.24], [7.621, 5.889, 15.821], [8.396, 4.51, 15.171], [9.201, 5.213, 7.888], [2.705, 5.149, 12.168], [5.377, 5.254, 9.898], [3.167, 1.871, 7.339], [7.318, 8.254, 6.006], [9.505, 2.444, 24.4], [8.15, 9.448, 25.861], [2.899, 5.944, 25.871], [8.15, 5.943, 25.862], [9.518, 5.943, 24.394], [6.848, 4.191, 25.5], [9.518, 9.445, 24.392], [8.181, 4.175, 19.352], [6.526, 0.576, 18.633], [4.608, 9.77, 22.11], [1.603, 7.694, 25.5], [6.855, 7.694, 25.492], [0.941, 6.059, 22.703], [8.091, 0.708, 23.91], [5.7, 2.446, 25.928], [2.502, 6.303, 18.39], [8.132, 7.823, 21.291], [2.842, 4.186, 23.919], [7.824, 6.956, 19.379], [1.595, 0.696, 25.508], [3.1, 2.386, 14.703], [9.841, 9.252, 22.257], [5.597, 3.425, 18.712], [4.497, 6.155, 19.139], [2.935, 0.55, 21.742], [0.447, 2.444, 25.93], [5.37, 4.192, 24.116], [4.89, 3.093, 20.69], [2.171, 4.823, 21.904], [4.265, 5.944, 24.398], [0.122, 4.192, 24.117], [5.71, 5.949, 25.92], [2.918, 3.549, 20.487], [2.833, 5.799, 16.322], [2.854, 7.696, 23.916], [5.369, 0.698, 24.116], [4.253, 2.445, 24.407], [9.274, 2.307, 22.287], [9.48, 0.62, 21.303], [3.925, 5.817, 22.264], [5.711, 9.443, 25.922], [5.268, 8.993, 19.457], [5.38, 7.696, 24.104], [7.791, 9.875, 20.978], [6.848, 0.697, 25.499], [4.845, 7.807, 16.446], [4.265, 9.446, 24.4], [7.428, 2.361, 18.757], [2.891, 2.447, 25.888], [0.788, 7.771, 21.73], [8.092, 4.185, 23.912], [6.393, 5.462, 19.059], [0.458, 5.948, 25.924], [2.068, 6.461, 20.451], [2.899, 9.447, 25.872], [6.203, 4.632, 21.018], [0.121, 0.698, 24.117], [2.84, 0.708, 23.921], [4.972, 3.256, 13.573], [0.089, 9.25, 17.449], [1.597, 4.191, 25.507], [8.142, 2.446, 25.879], [2.69, 8.307, 18.401], [0.132, 7.695, 24.107], [4.103, 1.071, 20.174], [8.105, 7.696, 23.906], [5.89, 0.022, 20.582], [9.483, 7.61, 18.153], [6.227, 7.429, 21.449], [0.457, 9.441, 25.923], [2.195, 4.22, 18.198], [1.056, 3.734, 15.661], [7.011, 0.074, 15.499], [9.263, 1.496, 19.477], [0.644, 8.642, 13.123], [2.304, 9.888, 17.145], [3.43, 3.724, 12.394], [0.668, 5.744, 15.349], [0.973, 2.192, 13.907], [9.188, 10.45, 16.317], [8.086, 9.017, 17.476], [5.869, 9.484, 17.338], [7.844, 2.434, 16.801], [0.367, 4.037, 20.865], [3.182, 3.302, 16.587], [6.751, 5.484, 17.109], [8.661, 4.852, 12.516], [6.688, 1.991, 20.793], [9.564, 6.649, 13.526], [8.973, 6.144, 22.117], [1.828, 1.601, 17.75], [8.958, 6.684, 16.309], [8.988, 9.224, 14.483], [9.371, 1.888, 14.91], [4.214, 7.618, 21.014], [2.116, 5.744, 13.56], [7.14, 0.2, 13.417], [1.024, 2.724, 19.424], [4.751, 4.385, 15.157], [2.249, 9.079, 21.483], [1.035, 0.069, 15.067], [4.093, 2.267, 22.379], [6.67, 6.513, 14.682], [4.362, 6.661, 14.918], [8.384, 4.172, 21.52], [6.13, 4.697, 12.351], [1.036, 0.998, 21.043], [2.779, 10.212, 13.168]]}, "structure_after_r2SCAN": {"cell_angstrom": [10.5, 10.5, 31.0], "elements": "O Si O O O O Si O O O Si O O O Si O O Si O Si O Si O O O Si O Si Si O Si Si O O O O Si O O O O O Si O O O O O Si Si Si Si O O O O O O O O Si O O Si Si Si O O Si O Si O Hf O O O Hf Hf Hf O O O Hf Hf O O O Hf Hf O O Hf O O O O Hf O O Hf Hf Hf O O O O O O Hf O Hf O O O O O Hf O Hf Hf O Hf O Hf O O O O O O Hf O Hf O O O O O Hf Hf O O O O O O O Ce O Ce Ce Ce O Ce O O Ce O Ce O O O O O O O Ce O Ce Ce O O O O O Ce Ce O O O", "tags": "101011110110010110111010100010111101110000100001001010100100000101101100222222211122122112121111122112221122211121212121212121212211221212111211111111111111111111111111111111111111", "positions_angstrom": [[6.921, 2.595, 14.012], [9.276, 6.598, 8.787], [1.371, 10.42, 10.415], [2.996, 5.014, 5.07], [7.228, 1.116, 11.41], [8.393, 8.615, 12.14], [9.486, 8.345, 13.344], [10.382, 0.84, 12.554], [1.563, 6.036, 6.801], [8.618, 6.769, 10.311], [0.21, 0.912, 10.986], [9.256, 2.443, 7.355], [2.486, 1.594, 8.795], [1.786, 8.236, 15.141], [8.118, 1.306, 7.244], [9.419, 0.624, 10.048], [0.734, 6.847, 17.583], [5.619, 5.34, 8.341], [3.798, 0.597, 11.074], [2.814, 0.359, 9.816], [10.054, 3.946, 13.173], [3.418, 9.474, 7.324], [4.904, 1.124, 13.309], [8.483, 7.932, 8.269], [5.473, 9.385, 12.546], [4.455, 5.193, 5.773], [5.246, 6.572, 5.411], [1.819, 4.564, 6.138], [8.005, 2.881, 15.191], [4.248, 5.209, 7.431], [4.218, -0.104, 12.483], [0.548, 3.869, 10.262], [3.912, 6.26, 11.805], [9.547, 4.365, 10.627], [0.328, 7.123, 8.734], [6.355, 7.146, 11.27], [1.57, 9.379, 14.006], [1.626, 4.96, 10.849], [0.644, 3.569, 8.642], [4.739, 2.2, 7.487], [10.146, 8.079, 6.36], [4.772, 8.794, 6.748], [7.63, 8.04, 10.816], [6.522, 4.073, 7.822], [7.016, 1.912, 6.21], [3.622, 9.763, 8.927], [6.17, 6.789, 7.869], [7.334, 9.399, 9.988], [5.922, 2.996, 6.731], [5.887, 7.631, 6.496], [7.785, 0.503, 10.037], [8.675, 8.676, 6.843], [3.934, 0.371, 16.796], [8.685, 10.321, 6.892], [0.86, 2.432, 10.95], [0.257, 4.085, 6.034], [2.465, 3.141, 6.659], [10.061, 8.07, 20.035], [2.119, 8.528, 7.177], [7.323, 1.287, 8.658], [10.026, 3.853, 7.488], [3.101, 0.407, 6.591], [5.366, 3.873, 5.471], [5.414, 5.827, 11.355], [0.922, 7.451, 7.24], [7.719, 5.937, 15.713], [8.313, 4.481, 15.129], [9.201, 5.213, 7.888], [2.669, 5.174, 12.09], [5.353, 5.184, 9.886], [3.167, 1.871, 7.339], [7.318, 8.254, 6.006], [9.51, 2.672, 24.27], [8.156, 9.675, 25.73], [2.905, 6.171, 25.74], [8.155, 6.171, 25.732], [9.523, 6.17, 24.263], [6.854, 4.419, 25.369], [9.523, 9.673, 24.261], [8.191, 4.284, 19.137], [6.574, 0.606, 18.466], [4.621, 10.005, 22.012], [1.608, 7.921, 25.37], [6.86, 7.922, 25.361], [1.069, 6.301, 22.583], [8.097, 0.935, 23.78], [5.706, 2.674, 25.798], [2.642, 6.526, 18.298], [8.186, 8.042, 21.289], [2.847, 4.414, 23.789], [7.874, 6.99, 19.398], [1.601, 0.923, 25.377], [3.087, 2.466, 14.619], [9.877, 9.473, 22.138], [5.574, 3.597, 18.563], [4.589, 6.373, 19.017], [2.937, 0.773, 21.624], [0.453, 2.672, 25.799], [5.376, 4.419, 23.985], [4.849, 3.294, 20.545], [2.192, 4.982, 21.812], [4.271, 6.172, 24.267], [0.127, 4.419, 23.987], [5.715, 6.177, 25.79], [2.894, 3.786, 20.273], [3.054, 5.939, 16.237], [2.86, 7.924, 23.786], [5.375, 0.926, 23.985], [4.259, 2.673, 24.276], [9.27, 2.544, 22.13], [9.506, 0.833, 21.202], [3.972, 5.951, 22.127], [5.716, 9.67, 25.791], [5.229, 9.123, 19.46], [5.386, 7.923, 23.973], [7.824, 10.073, 20.862], [6.854, 0.924, 25.369], [4.902, 8.191, 15.644], [4.27, 9.673, 24.269], [7.36, 2.472, 18.685], [2.897, 2.674, 25.758], [0.837, 7.993, 21.617], [8.098, 4.413, 23.781], [6.423, 5.598, 18.9], [0.464, 6.175, 25.794], [2.147, 6.749, 20.297], [2.904, 9.675, 25.741], [6.226, 4.811, 20.85], [0.127, 0.926, 23.986], [2.846, 0.935, 23.791], [4.847, 3.116, 13.529], [-0.156, 9.5, 17.493], [1.602, 4.419, 25.376], [8.147, 2.674, 25.749], [3.097, 8.5, 17.913], [0.138, 7.922, 23.977], [4.134, 1.271, 20.062], [8.11, 7.924, 23.776], [5.922, 0.187, 20.484], [9.439, 7.716, 18.121], [6.297, 7.684, 21.44], [0.463, 9.669, 25.793], [2.071, 4.494, 18.036], [1.087, 3.917, 15.51], [6.793, 0.081, 15.495], [9.236, 1.663, 19.362], [0.485, 8.814, 12.932], [2.017, 10.115, 17.077], [3.421, 3.757, 12.293], [0.867, 6.101, 15.364], [0.839, 2.309, 13.947], [8.739, 10.531, 16.469], [7.844, 8.876, 17.392], [5.48, 9.487, 17.324], [7.666, 2.452, 16.704], [0.344, 4.328, 20.791], [3.129, 3.416, 16.526], [6.602, 5.81, 16.876], [8.588, 5.045, 12.495], [6.646, 2.158, 20.652], [9.632, 6.741, 13.585], [9.069, 6.349, 22.048], [1.691, 1.844, 17.619], [9.067, 6.605, 16.326], [8.903, 9.312, 14.494], [9.264, 1.877, 14.91], [4.262, 7.804, 21.055], [2.07, 5.74, 13.475], [7.077, 0.155, 13.378], [0.901, 3.02, 19.295], [4.844, 4.31, 15.098], [2.268, 9.322, 21.322], [1.142, 0.188, 14.916], [4.024, 2.55, 22.235], [6.961, 6.523, 14.406], [4.681, 6.514, 14.747], [8.407, 4.421, 21.39], [6.029, 4.733, 12.386], [1.047, 1.264, 20.897], [2.894, 9.783, 13.171]]}, "run_times": ["melt and quench of 2 cells with the learned potential PET-MAD, 64 runs (180 atoms): 2,544 to 5,465 s each on 4 vCPUs (AMD EPYC, Intel Xeon).", "r²SCAN relaxation, 127 runs (180 atoms): 558 to 12,392 s each on 16 vCPUs (AMD EPYC, Intel Xeon).", "HSE06 single point, 4 runs (180 atoms): 775 to 987 s each on 16 vCPUs (AMD EPYC, Intel Xeon)."]}